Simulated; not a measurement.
{"formula": "Y5NiS4", "space_group": "C2/m", "property": "plasma frequency and Fermi velocity", "method": {"name": "r²SCAN", "program": "The DFT code and BoltzTraP2 26.3.1", "known_error": "In our tests on 28 metals, its plasma frequencies missed the measured ones by 13% in the median and were mostly too high, most of all in the magnets Fe and FeSn, at 1.7 and 2.6 times the measured."}, "notes": ["BoltzTraP2 interpolated the bands from 1986 irreducible k-points. The sums over the Fermi surface are at 300 K, without spin–orbit coupling. The plasma frequency is Drude's, unscreened. All electrons are taken to have one mean free path λ, which isn't calculated. Correlations that make electrons heavier are left out."], "values": {"plasma_frequency_eV": 2.52, "rms_fermi_velocity_1e5_m_per_s": 3.18, "resistivity_times_mean_free_path_1e-16_ohm_m2": 28.2, "lowest_plasma_frequency_eV": 1.77, "highest_plasma_frequency_eV": 2.85, "resistivity_times_mean_free_path_along_best_axis_1e-16_ohm_m2": 22.2, "resistivity_times_mean_free_path_along_worst_axis_1e-16_ohm_m2": 45.2}, "structure": {"cell": {"a": 13.22, "b": 3.853, "c": 9.738, "beta": 119.99}, "sites": [["Y", "2a", 0, 0, 0], ["Y", "4i", 0.1946, 0, 0.7914], ["Y", "4i", 0.4057, 0, 0.5945], ["Ni", "2c", 0, 0, 0.5], ["S", "4i", 0.196, 0, 0.2976], ["S", "4i", 0.396, 0, 0.0904]], "relaxed_in": "r²SCAN", "starting_structure": "a calculated one from the Alexandria database"}, "ground_state": {"method": "r²SCAN", "program": "dft", "energy_above_hull_meV_per_atom": 22, "magnetic_order": "none"}, "notes_on_the_results": {"notes": ["The plasma frequency is 2.85 eV at 2° from [10−1], 2.79 along b and 1.77 at 18° from [101], with a root mean square of 2.52. On their own k-mesh, these sums have 0.51 states per eV and atom at the Fermi level.", "The resistivity times λ is 22.2 × 10⁻¹⁶ Ω m² along b, 25.5 along [10−1] and 45.2 at 18° from [101], with a harmonic mean of 28.2."]}, "run_times": {"this_property": ["r²SCAN single point with band energies, 8 runs (10 atoms, 216 k-points): from 12 s (bands at 111 k-points) to 28 s (bands at 993 k-points) on 16 vCPUs (AMD EPYC), summing to 2.4 min.", "BoltzTraP2, band interpolation and Boltzmann transport, 4 runs (10 atoms, 5 bands): from 2 s (111 irreducible k-points) to 17 s (1,986 irreducible k-points) on 4 vCPUs (AMD EPYC), summing to 24 s.", "Together these used 39 vCPU-minutes."]}}